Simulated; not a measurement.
{"formula": "C2H6N4NaO4P", "space_group": "C2/c", "property": "orbital make-up of the electronic states", "method": {"name": "r²SCAN+rVV10, with Löwdin's projections of the states", "program": "our DFT code", "known_error": "In our tests on 61 crystals, our DFT code and VASP agreed within 0.05 eV on a centre and 1 point on a share nine times in ten, but another choice of orbitals often changes a share by 10 to 60% of itself, and typically moves a centre by 0.1 eV, or by 0.3 for an early metal's d and 0.7 for a metal's p."}, "notes": ["Our DFT code projects the states on free atoms' orbitals, made orthogonal by Löwdin's method, and our own script averages over energy, so counts and shares are approximate.", "A shell's centre is the mean energy of the middle 80% of its filled states, over all its element's atoms, and its marks are the means around their 10% and 90% points. Its count includes its share of the bonds, so a formally empty shell has one too.", "What a shell has below the lowest energy that is counted, as in the 2s bands of N, O and F, is left out, so its count can be short.", "Energies are from the valence-band top, and states are counted down to −12 eV. A shell may have gaps between its marks, so its centre is a mean and needn't be a level. Weight in a distant band can pull a mark far out, and the centre too.", "The shares of the highest filled and the lowest empty state are means over any states that are degenerate with them. Those within 0.3 eV can differ, since a flatter band nearby can outweigh that state.", "The rest of the states lies in shells that aren't named, such as most elements' outer s, or in no orbital, as between the atoms. Most metals' empty p shells aren't projected on, so their neighbours' counts and shares take in part of that weight.", "The remaining notes are on the crystal's structure and ground state.", "The gap in r²SCAN+rVV10 is typically 20 to 30% too narrow, by our tests."], "structure": {"cell": {"a": 8.87, "b": 11.625, "c": 6.766, "beta": 103.74}, "sites": [["Na", "4a", 0, 0, 0], ["C", "8f", 0.2068, 0.403, 0.1336], ["P", "4e", 0, 0.2545, 0.25], ["O", "8f", 0.0204, 0.1937, 0.4485], ["O", "8f", 0.1949, 0.0183, 0.816], ["N", "8f", 0.1457, 0.3758, 0.9388], ["N", "8f", 0.1562, 0.3427, 0.2796], ["H", "8f", 0.0852, 0.3012, 0.9098], ["H", "8f", 0.1931, 0.4138, 0.8329], ["H", "8f", 0.2187, 0.3598, 0.4227]], "relaxed_in": "r²SCAN+rVV10", "starting_structure": "a calculated one from the Materials Project"}, "values": {"filled_shells": {"C 2p": {"electrons_per_atom": 1.6, "centre_eV": -5.87, "lower_mark_eV": -8.9, "upper_mark_eV": -4.4}, "P 3p": {"electrons_per_atom": 1.3, "centre_eV": -5.79, "lower_mark_eV": -9.7, "upper_mark_eV": -2.2}, "O 2p": {"electrons_per_atom": 4.9, "centre_eV": -2.41, "lower_mark_eV": -5.7, "upper_mark_eV": -0.6}, "N 2p": {"electrons_per_atom": 4.2, "centre_eV": -4.86, "lower_mark_eV": -9.5, "upper_mark_eV": -0.5}, "H 1s": {"electrons_per_atom": 0.5, "centre_eV": -7.29, "lower_mark_eV": -9.7, "upper_mark_eV": -4.7}}, "shares_within_0.3_eV_of_the_valence_band_top_percent": {"N 2p": 71, "O 2p": 26, "the rest": 2}, "shares_within_0.3_eV_of_the_conduction_band_bottom_percent": {"C 2p": 42, "O 2p": 15, "N 2p": 14, "H 1s": 7, "P 3p": 6, "the rest": 16}, "shares_of_the_highest_filled_state_percent": {"N 2p": 82, "O 2p": 17, "the rest": 1}, "shares_of_the_lowest_empty_state_percent": {"C 2p": 40, "N 2p": 14, "O 2p": 14, "H 1s": 10, "P 3p": 6, "the rest": 16}}, "ground_state": {"method": "r²SCAN+rVV10", "program": "our DFT code", "energy_above_hull_meV_per_atom": 38, "magnetic_order": "none"}, "run_times": {"this_property": ["Our DFT code, r²SCAN+rVV10 single point with density of states (36 atoms, 4×4×4 k-mesh, 576-point k-mesh for the density of states): 75 s on 16 vCPUs (AMD EPYC)."]}}